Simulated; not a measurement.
{"formula": "Mn4FeZnN2", "space_group": "P-6m2", "property": "plasma frequency and Fermi velocity", "method": {"name": "r²SCAN", "program": "The DFT code and BoltzTraP2 26.3.1", "known_error": "In our tests on 28 metals, its plasma frequencies missed the measured ones by 13% in the median and were mostly too high, most of all in the magnets Fe and FeSn, at 1.7 and 2.6 times the measured."}, "notes": ["BoltzTraP2 interpolated the bands from 3511 irreducible k-points. The sums over the Fermi surface are at 300 K, without spin–orbit coupling, averaged over magnetic domains. The plasma frequency is Drude's, unscreened. All electrons are taken to have one mean free path λ, which isn't calculated. Correlations that make electrons heavier are left out.", "These are the figures of the magnetic order that is given, and can change much with that order.", "The remaining notes are on the crystal's structure and ground state.", "r²SCAN can give a metal moments that are too large, or that the real one lacks, and can choose the wrong order.", "r²SCAN's large moments on Mn made several metals' volumes over 5% too large in our tests.", "r²SCAN puts the magnetic metals Cr, Fe and Co too low in energy beside many of their compounds, so this crystal's energy above the hull may be too high."], "caution": "The crystal's structure or ground state is in some doubt; see the notes after the results.", "structure": {"cell": {"a": 2.84, "c": 13.019}, "sites": [["Mn", "2g", 0, 0, 0.3356], ["Mn", "2h", "1/3", "2/3", 0.1567], ["Fe", "1a", 0, 0, 0], ["Zn", "1d", "1/3", "2/3", 0.5], ["N", "2i", "2/3", "1/3", 0.2457]], "relaxed_in": "r²SCAN", "starting_structure": "a calculated one from the Open Quantum Materials Database"}, "values": {"plasma_frequency_eV": 1.89, "rms_fermi_velocity_1e5_m_per_s": 1.87, "resistivity_times_mean_free_path_1e-16_ohm_m2": 29.6, "lowest_plasma_frequency_eV": 1.43, "highest_plasma_frequency_eV": 2.08, "resistivity_times_mean_free_path_along_best_axis_1e-16_ohm_m2": 25.2, "resistivity_times_mean_free_path_along_worst_axis_1e-16_ohm_m2": 45.1}, "ground_state": {"method": "r²SCAN", "program": "dft", "energy_above_hull_meV_per_atom": 118, "magnetic_order": "antiferromagnetic"}, "notes_on_the_results": {"notes": ["The plasma frequency is 2.08 eV in the ab plane and 1.43 along c, with a root mean square of 1.89. On their own k-mesh, these sums have 0.44 states per eV and atom at the Fermi level.", "The resistivity times λ is 25.2 × 10⁻¹⁶ Ω m² in the ab plane and 45.1 along c, with a harmonic mean of 29.6.", "The remaining notes are on the crystal's structure and ground state.", "In its magnetic order, a distortion shifts atoms by up to 0.06 Å, which is averaged out in the structure that is given."]}, "run_times": {"this_property": ["r²SCAN single point with band energies, 16 runs (16 atoms, 648 k-points, spin-polarised): from 24 s (bands at 82 k-points) to 3.5 min (bands at 585 k-points) on 16 vCPUs, summing to 27 min.", "BoltzTraP2, band interpolation and Boltzmann transport, 4 runs (16 atoms, 14 bands): from 5 s (82 irreducible k-points) to 13 s (1,320 irreducible k-points) on 4 vCPUs (AMD EPYC), summing to 29 s.", "BoltzTraP2, band interpolation and Boltzmann transport (16 atoms, 14 bands, 3,511 irreducible k-points): 70 s on 32 vCPUs (AMD EPYC).", "Together these used 7.8 vCPU-hours."]}}